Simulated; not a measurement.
{"formula": "BiInTeO6", "space_group": "P-31c", "property": "lattice thermal conductivity", "of": {"temperature_K": 300}, "method": {"name": "the phonons' Boltzmann equation with three-phonon, four-phonon and isotope scattering, and wave-like tunnelling between branches, on forces from r²SCAN", "program": "The DFT code, phono3py 4.13 and FourPhonon 1.3, with our own scripts for the force constants", "known_error": "In our test of r²SCAN near 300 K on 44 crystals that are bonded in three dimensions, it lay typically 13% above single crystals' measured values and 50% above polycrystals', and one in ten was off by a factor of 2."}, "notes": ["The crystal is taken as perfectly ordered, and any mixing of its elements on one kind of site, as in a solid solution, would usually lower the conductivity, and greatly if their masses differ widely.", "The conductivity is a mean over directions, for the perfect lattice as it is at 0 K, whether or not that survives to this temperature.", "The force constants were fitted to the forces in 78 randomly displaced supercells, with Born charges found by perturbation theory with r²SCAN.", "The strongest bonds set the cubic forces' share, which says little of a loosely held atom.", "The carriers' medians are weighted by the heat that each mode carries, and that of the free path needn't be the product of the other two. These medians follow whichever modes still carry the heat, so more scattering can raise them.", "Branches are counted from the lowest at each wavevector.", "The phonons' mesh has 405 wavevectors, and a listed mode's share of the heat is that of all its equivalent wavevectors together. The modes nearest Γ also stand for the longer waves that the mesh misses, so their shares, and those of the lowest frequencies, depend on the mesh.", "Tunnelling between branches is in the conductivity, and is left out of the shares of the heat and of the medians.", "Wavevectors q are in the reciprocal axes of the conventional cell.", "The vibrations are calculated without spin–orbit coupling, which can shift them with such heavy atoms.", "The remaining notes are on the crystal's structure and ground state.", "With spin–orbit coupling a gap in r²SCAN is usually too narrow, so it needn't be nearer the real one than the gap without."], "values": {"conductivity_W_per_m_K": 4.2, "conductivity_by_axis_W_per_m_K": {"a": 4.4, "b": 4.4, "c": 3.7}, "isotopically_pure_conductivity_W_per_m_K": 4.2, "conductivity_in_100_nm_grains_W_per_m_K": 3.1, "conductivity_by_axis_within_one_100_nm_grain_W_per_m_K": {"a": 3.2, "b": 3.2, "c": 2.9}, "frequency_below_which_heat_is_carried_in_100_nm_grains_cm-1": {"50%": 66, "90%": 332}, "percent_of_heat_by_the_lowest_three_branches_in_100_nm_grains": 50, "lattice_thermal_diffusivity_mm2_per_s": 1.8, "isochoric_heat_capacity_MJ_per_m3_K": 2.33, "heat_carriers": {"median_free_path_nm": 23, "median_speed_km_per_s": 2.2, "median_lifetime_ps": 10, "percent_of_heat_capacity_that_carries_half_the_heat": 1.3}, "frequency_below_which_heat_is_carried_cm-1": {"50%": 55, "90%": 254}, "percent_of_heat_by_frequency_cm-1": {"0 to 50": 45, "50 to 100": 32, "100 to 150": 7, "150 to 200": 4, "200 to 250": 2, "250 to 300": 2, "300 to 350": 2, "350 to 400": 0, "400 to 450": 2, "over 450": 5}, "percent_of_heat_by_branch": {"1": 26, "2": 16, "3": 19, "4": 4, "5": 7, "6": 2, "7 to 54": 27}, "modes_that_carry_the_most_heat": [{"branch": 3, "at": "q = (1/9, 0, 0)", "equivalent_wavevectors": 6, "frequency_cm-1": 46, "speed_km_per_s": 5.5, "lifetime_ps": 18, "percent_of_heat": 6.8}, {"branch": 1, "at": "q = (1/9, 0, 1/5)", "equivalent_wavevectors": 12, "frequency_cm-1": 26, "speed_km_per_s": 2.5, "lifetime_ps": 54, "percent_of_heat": 6.6}, {"branch": 3, "at": "q = (1/9, 0, 1/5)", "equivalent_wavevectors": 12, "frequency_cm-1": 55, "speed_km_per_s": 4.8, "lifetime_ps": 11, "percent_of_heat": 5.2}, {"branch": 1, "at": "q = (1/9, 0, 0)", "equivalent_wavevectors": 6, "frequency_cm-1": 20, "speed_km_per_s": 2.4, "lifetime_ps": 70, "percent_of_heat": 4.9}, {"branch": 2, "at": "q = (1/9, 0, 1/5)", "equivalent_wavevectors": 12, "frequency_cm-1": 30, "speed_km_per_s": 3.0, "lifetime_ps": 22, "percent_of_heat": 3.9}, {"branch": 1, "at": "q = (1/9, 0, 2/5)", "equivalent_wavevectors": 12, "frequency_cm-1": 37, "speed_km_per_s": 2.2, "lifetime_ps": 33, "percent_of_heat": 2.5}, {"branch": 2, "at": "q = (1/9, 0, 0)", "equivalent_wavevectors": 6, "frequency_cm-1": 26, "speed_km_per_s": 3.1, "lifetime_ps": 19, "percent_of_heat": 2.2}, {"branch": 3, "at": "q = (0, 0, 1/5)", "equivalent_wavevectors": 2, "frequency_cm-1": 30, "speed_km_per_s": 4.3, "lifetime_ps": 28, "percent_of_heat": 2.0}], "heat_capacity_weighted_anharmonic_linewidth_percent_of_frequency": 1.7, "cubic_forces_at_classical_thermal_displacements_percent_of_harmonic": 14, "four_phonon_percent_of_heat_carrying_phonons_scattering": 8, "tunnelling_percent_of_conductivity": 8}, "structure": {"cell": {"a": 5.42, "c": 9.764}, "sites": [["Bi", "2b", 0, 0, 0], ["In", "2c", "1/3", "2/3", 0.25], ["Te", "2d", "2/3", "1/3", 0.25], ["O", "12i", 0.0312, 0.378, 0.6386]], "relaxed_in": "r²SCAN", "starting_structure": "a calculated one from the Alexandria database"}, "ground_state": {"method": "r²SCAN", "program": "dft", "energy_above_hull_meV_per_atom": 22, "magnetic_order": "none"}, "notes_on_the_results": {"notes": ["The conductivity would be 9% higher without four-phonon scattering, and unchanged in the relaxation-time approximation.", "Our own correction for the longest sound waves, which phono3py's mesh samples poorly, gives 12% of the conductivity.", "The grains' walls are taken to scatter every phonon. The conductivity in grains includes 0.34 W/(m K) of tunnelling, which was calculated again with the walls' scattering added to the modes' widths. The values by axis within one grain include tunnelling.", "Tunnelling isn't calculated again for the mean values without four-phonon scattering and with one isotope of each element, but is held at 0.34 W/(m K).", "By the fitted force constants, the lowest optical mode at Γ is 77 cm⁻¹, moving the atoms mostly perpendicular to c, with 98% of its kinetic energy on Bi; and the lowest mode of the waves that double the cell, at M, is 34 cm⁻¹, with 50% of its kinetic energy on Bi, 35% on In and 10% on O. Under 40 cm⁻¹ the fit can be off by tens of cm⁻¹, and can hide a weak instability. A mode can be low because its atoms are heavy, so these shares needn't show which atom is held most loosely.", "A separate calculation of its harmonic spectrum, by frozen waves, found no imaginary mode at its own wavevectors.", "The remaining notes are on the crystal's structure and ground state.", "Without spin–orbit coupling, a wide gap in r²SCAN of an oxide of Bi is typically within about 10% of the measured edge of absorption."]}, "run_times": {"this_property": ["Drawing of randomly displaced supercells: 2 s on 4 vCPUs (AMD EPYC).", "r²SCAN single point, 76 runs: from 5 s (54 atoms, 2×2×2 k-mesh) to 31 s (90 atoms, 2×2×2 k-mesh) on 16 vCPUs (AMD EPYC), summing to 18 min.", "r²SCAN single point, 6 runs (54 atoms, 6 k-points): 18 to 21 s each on 4 vCPUs (AMD EPYC), summing to 2.0 min.", "r²SCAN DFPT permittivity and Born charges with their ground state (18 atoms, 75 k-points, further k-points of its own for the field's response): 25 s on 16 vCPUs (AMD EPYC).", "phono3py and FourPhonon, phonon Boltzmann transport with three-phonon scattering and randomly sampled four-phonon processes, after a fit of force constants to given forces (18 atoms, 405 three-phonon q-points): 4.2 min on 16 vCPUs (AMD EPYC).", "Together these used 6.1 vCPU-hours."]}}